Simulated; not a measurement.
{"series": "dissociative adsorption, as the site changes (reaction: AsH₃(g) → AsH₂* + H*; crystal: Si; face: (001)-2×1; cover of the other sites: none; site's atoms: Ge and Ge)", "what_changes": "the site", "about": "These values are gathered from the members' own records, and the series may have further members that aren't given here. A pair of members is compared in the methods that have both. The methods disagree on it if two put it in opposite orders, each by more than any stated margin, and it's otherwise too close to tell if one is within that margin. Signs are counted likewise. A percentage is null where the mean size is within the margin. Agreement between methods doesn't show that they're right.", "quantities": [{"quantity": "the barrier from the lowest earlier minimum on the surface to the saddle, in eV", "methods_and_checks": ["Plane-wave PAW DFT on slabs in the DFT code, with no zero-point terms. A learned potential proposed the structures, r²SCAN+rVV10 converged them, and any other method is a single point on those. This sort of step missed our check against measurements. Against 3 measured activation energies of hydrides' and HCl's sticking on Si(001) and Ge(001), with zero-point terms added and the lowest of our mechanisms for each, r²SCAN+rVV10 was off by 0.33 eV on average (98% of their mean size), and too low in each. On the same structures the error was 0.26 eV (77%) in HSE06-D3(BJ), 0.21 eV (62%) in rev-vdW-DF2, 0.19 eV (57%) in RPBE. An apparent activation energy of sticking is only a rough measure of the saddle's energy from the gas. RPBE has no dispersion term, so can put a state that dispersion binds, as it does a large adsorbed molecule, far too high. The methods' agreement is therefore also counted without it."], "members": [{"member": "at neighbouring atoms of two dimers in one row (bare Ge and bare Ge)", "note": "Its own record lists a doubt.", "r²SCAN+rVV10": 0.42, "HSE06-D3(BJ)": 0.53, "rev-vdW-DF2": 0.45, "RPBE": 0.49}, {"member": "at the two atoms of one dimer (bare Ge and bare Ge)", "note": "Its own record lists a doubt.", "r²SCAN+rVV10": 0.81, "HSE06-D3(BJ)": 0.93, "rev-vdW-DF2": 0.83, "RPBE": 0.83}], "agreement": {"margin": 0.03, "all methods but RPBE": {"on_each_member's_sign": {"agree": 2, "disagree": 0}, "on_each_pair's_order": {"agree": 1, "disagree": 0}}, "all methods": {"on_each_member's_sign": {"agree": 2, "disagree": 0}, "on_each_pair's_order": {"agree": 1, "disagree": 0}}, "HSE06-D3(BJ) against r²SCAN+rVV10": {"on_each_member's_sign": {"agree": 2, "disagree": 0}, "on_each_pair's_order": {"agree": 1, "disagree": 0}, "mean_difference": 0.115, "mean_absolute_difference_as_percent_of_the_mean_size": 18.7, "mean_absolute_difference_in_changes_between_members_as_percent_of_their_mean_size": 2.6}, "rev-vdW-DF2 against r²SCAN+rVV10": {"on_each_member's_sign": {"agree": 2, "disagree": 0}, "on_each_pair's_order": {"agree": 1, "disagree": 0}, "mean_difference": 0.025, "mean_absolute_difference_as_percent_of_the_mean_size": 4.1, "mean_absolute_difference_in_changes_between_members_as_percent_of_their_mean_size": 2.6}, "RPBE against r²SCAN+rVV10": {"on_each_member's_sign": {"agree": 2, "disagree": 0}, "on_each_pair's_order": {"agree": 1, "disagree": 0}, "mean_difference": 0.045, "mean_absolute_difference_as_percent_of_the_mean_size": 7.3, "mean_absolute_difference_in_changes_between_members_as_percent_of_their_mean_size": 12.8}}}, {"quantity": "the largest rise on the whole way from the reactants to the products, any desorption included, in eV", "methods_and_checks": ["Plane-wave PAW DFT on slabs in the DFT code, with no zero-point terms. A learned potential proposed the structures, r²SCAN+rVV10 converged them, and any other method is a single point on those. This sort of step missed our check against measurements. Against 3 measured activation energies of hydrides' and HCl's sticking on Si(001) and Ge(001), with zero-point terms added and the lowest of our mechanisms for each, r²SCAN+rVV10 was off by 0.33 eV on average (98% of their mean size), and too low in each. On the same structures the error was 0.26 eV (77%) in HSE06-D3(BJ), 0.21 eV (62%) in rev-vdW-DF2, 0.19 eV (57%) in RPBE. An apparent activation energy of sticking is only a rough measure of the saddle's energy from the gas. RPBE has no dispersion term, so can put a state that dispersion binds, as it does a large adsorbed molecule, far too high. The methods' agreement is therefore also counted without it."], "members": [{"member": "at neighbouring atoms of two dimers in one row (bare Ge and bare Ge)", "note": "Its own record lists a doubt.", "r²SCAN+rVV10": 0.42, "HSE06-D3(BJ)": 0.53, "rev-vdW-DF2": 0.45, "RPBE": 0.49}, {"member": "at the two atoms of one dimer (bare Ge and bare Ge)", "note": "Its own record lists a doubt.", "r²SCAN+rVV10": 0.81, "HSE06-D3(BJ)": 0.93, "rev-vdW-DF2": 0.83, "RPBE": 0.83}], "agreement": {"margin": 0.03, "all methods but RPBE": {"on_each_member's_sign": {"agree": 2, "disagree": 0}, "on_each_pair's_order": {"agree": 1, "disagree": 0}}, "all methods": {"on_each_member's_sign": {"agree": 2, "disagree": 0}, "on_each_pair's_order": {"agree": 1, "disagree": 0}}, "HSE06-D3(BJ) against r²SCAN+rVV10": {"on_each_member's_sign": {"agree": 2, "disagree": 0}, "on_each_pair's_order": {"agree": 1, "disagree": 0}, "mean_difference": 0.115, "mean_absolute_difference_as_percent_of_the_mean_size": 18.7, "mean_absolute_difference_in_changes_between_members_as_percent_of_their_mean_size": 2.6}, "rev-vdW-DF2 against r²SCAN+rVV10": {"on_each_member's_sign": {"agree": 2, "disagree": 0}, "on_each_pair's_order": {"agree": 1, "disagree": 0}, "mean_difference": 0.025, "mean_absolute_difference_as_percent_of_the_mean_size": 4.1, "mean_absolute_difference_in_changes_between_members_as_percent_of_their_mean_size": 2.6}, "RPBE against r²SCAN+rVV10": {"on_each_member's_sign": {"agree": 2, "disagree": 0}, "on_each_pair's_order": {"agree": 1, "disagree": 0}, "mean_difference": 0.045, "mean_absolute_difference_as_percent_of_the_mean_size": 7.3, "mean_absolute_difference_in_changes_between_members_as_percent_of_their_mean_size": 12.8}}}, {"quantity": "the saddle's energy from the gas, in eV", "methods_and_checks": ["Plane-wave PAW DFT on slabs in the DFT code, with no zero-point terms. A learned potential proposed the structures, r²SCAN+rVV10 converged them, and any other method is a single point on those. This sort of step missed our check against measurements. Against 3 measured activation energies of hydrides' and HCl's sticking on Si(001) and Ge(001), with zero-point terms added and the lowest of our mechanisms for each, r²SCAN+rVV10 was off by 0.33 eV on average (98% of their mean size), and too low in each. On the same structures the error was 0.26 eV (77%) in HSE06-D3(BJ), 0.21 eV (62%) in rev-vdW-DF2, 0.19 eV (57%) in RPBE. An apparent activation energy of sticking is only a rough measure of the saddle's energy from the gas. RPBE has no dispersion term, so can put a state that dispersion binds, as it does a large adsorbed molecule, far too high. The methods' agreement is therefore also counted without it."], "members": [{"member": "at neighbouring atoms of two dimers in one row (bare Ge and bare Ge)", "note": "Its own record lists a doubt.", "r²SCAN+rVV10": -0.43, "HSE06-D3(BJ)": -0.52, "rev-vdW-DF2": -0.25, "RPBE": 0.21}, {"member": "at the two atoms of one dimer (bare Ge and bare Ge)", "note": "Its own record lists a doubt.", "r²SCAN+rVV10": -0.17, "HSE06-D3(BJ)": -0.24, "rev-vdW-DF2": 0.01, "RPBE": 0.45}], "agreement": {"margin": 0.03, "all methods but RPBE": {"on_each_member's_sign": {"agree": 1, "disagree": 0, "too_close_to_tell": 1}, "on_each_pair's_order": {"agree": 1, "disagree": 0}}, "all methods": {"on_each_member's_sign": {"agree": 0, "disagree": 2}, "on_each_pair's_order": {"agree": 1, "disagree": 0}}, "HSE06-D3(BJ) against r²SCAN+rVV10": {"on_each_member's_sign": {"agree": 2, "disagree": 0}, "on_each_pair's_order": {"agree": 1, "disagree": 0}, "mean_difference": -0.08, "mean_absolute_difference_as_percent_of_the_mean_size": 26.7, "mean_absolute_difference_in_changes_between_members_as_percent_of_their_mean_size": 7.7}, "rev-vdW-DF2 against r²SCAN+rVV10": {"on_each_member's_sign": {"agree": 1, "disagree": 0, "too_close_to_tell": 1}, "on_each_pair's_order": {"agree": 1, "disagree": 0}, "mean_difference": 0.18, "mean_absolute_difference_as_percent_of_the_mean_size": 60.0, "mean_absolute_difference_in_changes_between_members_as_percent_of_their_mean_size": 0.0}, "RPBE against r²SCAN+rVV10": {"on_each_member's_sign": {"agree": 0, "disagree": 2}, "on_each_pair's_order": {"agree": 1, "disagree": 0}, "mean_difference": 0.63, "mean_absolute_difference_as_percent_of_the_mean_size": 210.0, "mean_absolute_difference_in_changes_between_members_as_percent_of_their_mean_size": 7.7}}}, {"quantity": "the adsorption energy, in eV", "methods_and_checks": ["Plane-wave PAW DFT on slabs in the DFT code, with no zero-point terms. A learned potential proposed the structures, r²SCAN+rVV10 converged them, and any other method is a single point on those. This sort of step missed our check against measurements. Against 3 measured activation energies of hydrides' and HCl's sticking on Si(001) and Ge(001), with zero-point terms added and the lowest of our mechanisms for each, r²SCAN+rVV10 was off by 0.33 eV on average (98% of their mean size), and too low in each. On the same structures the error was 0.26 eV (77%) in HSE06-D3(BJ), 0.21 eV (62%) in rev-vdW-DF2, 0.19 eV (57%) in RPBE. An apparent activation energy of sticking is only a rough measure of the saddle's energy from the gas. RPBE has no dispersion term, so can put a state that dispersion binds, as it does a large adsorbed molecule, far too high. The methods' agreement is therefore also counted without it."], "members": [{"member": "at neighbouring atoms of two dimers in one row (bare Ge and bare Ge)", "note": "Its own record lists a doubt.", "r²SCAN+rVV10": -0.86, "HSE06-D3(BJ)": -1.04, "rev-vdW-DF2": -0.71, "RPBE": -0.28}, {"member": "at the two atoms of one dimer (bare Ge and bare Ge)", "note": "Its own record lists a doubt.", "r²SCAN+rVV10": -0.98, "HSE06-D3(BJ)": -1.17, "rev-vdW-DF2": -0.81, "RPBE": -0.38}], "agreement": {"margin": 0.03, "all methods but RPBE": {"on_each_member's_sign": {"agree": 2, "disagree": 0}, "on_each_pair's_order": {"agree": 1, "disagree": 0}}, "all methods": {"on_each_member's_sign": {"agree": 2, "disagree": 0}, "on_each_pair's_order": {"agree": 1, "disagree": 0}}, "HSE06-D3(BJ) against r²SCAN+rVV10": {"on_each_member's_sign": {"agree": 2, "disagree": 0}, "on_each_pair's_order": {"agree": 1, "disagree": 0}, "mean_difference": -0.185, "mean_absolute_difference_as_percent_of_the_mean_size": 20.1, "mean_absolute_difference_in_changes_between_members_as_percent_of_their_mean_size": 8.3}, "rev-vdW-DF2 against r²SCAN+rVV10": {"on_each_member's_sign": {"agree": 2, "disagree": 0}, "on_each_pair's_order": {"agree": 1, "disagree": 0}, "mean_difference": 0.16, "mean_absolute_difference_as_percent_of_the_mean_size": 17.4, "mean_absolute_difference_in_changes_between_members_as_percent_of_their_mean_size": 16.7}, "RPBE against r²SCAN+rVV10": {"on_each_member's_sign": {"agree": 2, "disagree": 0}, "on_each_pair's_order": {"agree": 1, "disagree": 0}, "mean_difference": 0.59, "mean_absolute_difference_as_percent_of_the_mean_size": 64.1, "mean_absolute_difference_in_changes_between_members_as_percent_of_their_mean_size": 16.7}}}, {"quantity": "the reaction energy, in eV", "methods_and_checks": ["Plane-wave PAW DFT on slabs in the DFT code, with no zero-point terms. A learned potential proposed the structures, r²SCAN+rVV10 converged them, and any other method is a single point on those. This sort of step missed our check against measurements. Against 3 measured activation energies of hydrides' and HCl's sticking on Si(001) and Ge(001), with zero-point terms added and the lowest of our mechanisms for each, r²SCAN+rVV10 was off by 0.33 eV on average (98% of their mean size), and too low in each. On the same structures the error was 0.26 eV (77%) in HSE06-D3(BJ), 0.21 eV (62%) in rev-vdW-DF2, 0.19 eV (57%) in RPBE. An apparent activation energy of sticking is only a rough measure of the saddle's energy from the gas. RPBE has no dispersion term, so can put a state that dispersion binds, as it does a large adsorbed molecule, far too high. The methods' agreement is therefore also counted without it."], "members": [{"member": "at neighbouring atoms of two dimers in one row (bare Ge and bare Ge)", "note": "Its own record lists a doubt.", "r²SCAN+rVV10": -1.74, "HSE06-D3(BJ)": -1.78, "rev-vdW-DF2": -1.25, "RPBE": -0.83}, {"member": "at the two atoms of one dimer (bare Ge and bare Ge)", "note": "Its own record lists a doubt.", "r²SCAN+rVV10": -1.85, "HSE06-D3(BJ)": -1.95, "rev-vdW-DF2": -1.54, "RPBE": -1.1}], "agreement": {"margin": 0.03, "all methods but RPBE": {"on_each_member's_sign": {"agree": 2, "disagree": 0}, "on_each_pair's_order": {"agree": 1, "disagree": 0}}, "all methods": {"on_each_member's_sign": {"agree": 2, "disagree": 0}, "on_each_pair's_order": {"agree": 1, "disagree": 0}}, "HSE06-D3(BJ) against r²SCAN+rVV10": {"on_each_member's_sign": {"agree": 2, "disagree": 0}, "on_each_pair's_order": {"agree": 1, "disagree": 0}, "mean_difference": -0.07, "mean_absolute_difference_as_percent_of_the_mean_size": 3.9, "mean_absolute_difference_in_changes_between_members_as_percent_of_their_mean_size": 54.5}, "rev-vdW-DF2 against r²SCAN+rVV10": {"on_each_member's_sign": {"agree": 2, "disagree": 0}, "on_each_pair's_order": {"agree": 1, "disagree": 0}, "mean_difference": 0.4, "mean_absolute_difference_as_percent_of_the_mean_size": 22.3, "mean_absolute_difference_in_changes_between_members_as_percent_of_their_mean_size": 163.6}, "RPBE against r²SCAN+rVV10": {"on_each_member's_sign": {"agree": 2, "disagree": 0}, "on_each_pair's_order": {"agree": 1, "disagree": 0}, "mean_difference": 0.83, "mean_absolute_difference_as_percent_of_the_mean_size": 46.2, "mean_absolute_difference_in_changes_between_members_as_percent_of_their_mean_size": 145.5}}}]}